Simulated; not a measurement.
{"formula": "CuAlP2S6", "space_group": "R3", "property": "second-order optical susceptibility", "method": {"name": "r²SCAN perturbation theory to third order, for the electrons at low frequency with the ions held, on the structure from r²SCAN+rVV10", "program": "The DFT code, with our own scripts for the figures over directions", "known_error": "In our tests on 17 crystals with gaps over 1.5 eV in r²SCAN, a main entry was typically 15% from the one measured with infrared light and at worst 3 times it, in NaNO₂, and small entries were far rougher."}, "notes": ["The response has local fields but no excitons, and keeps r²SCAN's own gap, which is about 2.6 eV on its k-mesh, though a mesh can miss the band edges.", "d is half of χ⁽²⁾, in Voigt's notation with x along a and z along c. Symmetry, and Kleinman's at low frequency, gives the entries that aren't listed, and all change sign in the inverted crystal.", "A powder's d is Kurtz and Perry's root mean square over orientations, which ignores phase matching. The largest d is a size, without its sign.", "Copper's filled 3d levels lie too high in r²SCAN, which often makes the gap far too narrow, so the electrons' response may be several times too large.", "The remaining notes are on the crystal's structure and ground state.", "r²SCAN+rVV10 puts Cu's and Ag's filled d levels too high, so such a compound's gap is typically 0.6 to 1.1 eV too narrow, and can close."], "values": {"powder_d_pm_per_V": 5.12, "largest_d_with_pump_and_harmonic_polarised_alike_pm_per_V": 7.31, "light_polarised_for_that_d": "at θ = 88° from z and φ = 22° from x", "d_pm_per_V": {"d22": -6.67, "d11": 2.93, "d33": -2.33, "d31": 0.31}, "refractive_indices_for_light_polarised": {"across c": 2.695, "along c": 2.064}, "miller_ratio_pm_per_V": 0.035}, "structure": {"cell": {"a": 5.952, "c": 19.341}, "sites": [["Cu", "3a", 0, 0, 0], ["Al", "3a", 0, 0, 0.4106], ["P", "3a", 0, 0, 0.6802], ["P", "3a", 0, 0, 0.793], ["S", "9b", 0.0055, 0.3501, 0.1514], ["S", "9b", 0.0191, 0.6426, 0.9856]], "relaxed_in": "r²SCAN+rVV10", "starting_structure": "a calculated one, made by putting other elements into a structure from the Materials Project or the Crystallography Open Database and relaxing it with the learned potential PET-OMat"}, "ground_state": {"method": "r²SCAN+rVV10", "program": "dft", "energy_above_hull_meV_per_atom": 3, "magnetic_order": "none"}, "notes_on_the_results": {"notes": ["Miller's ratio is the powder's d over the cube of the mean linear susceptibility. The run bounds its own numerical error at 0.01 pm/V in an entry of d."]}, "run_times": {"this_property": ["r²SCAN DFPT Raman tensors and χ⁽²⁾ with their ground state (10 atoms, 4×4×4 k-mesh, 6×6×6 k-mesh for the density and further k-points of its own for the field's response): 2.0 min on 16 vCPUs (Intel Xeon)."]}}